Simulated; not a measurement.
{"formula": "CaLaPd2", "space_group": "Fm-3m", "property": "Bader charges", "method": {"name": "r²SCAN, with Bader's analysis of the density", "program": "our DFT code", "known_error": "In our tests on over 100 crystals, our DFT code's and VASP's mean charges of an element differed by 0.01 e in the median, and by about 0.3 e at most, in perchlorates, where our DFT code's match a calculation with all the electrons."}, "notes": ["A Bader charge is not an oxidation state: in a salt it's usually smaller, and in an alloy it also counts how the atoms share the space.", "Our own script averages the atoms' charges, and gives any maximum of the density on a bond between two like atoms of a non-metal or metalloid to those atoms.", "Electrons between the atoms, as in an electride, count as an atom's unless the density has a maximum there.", "The remaining notes are on the crystal's structure and ground state.", "The crystal lies 47 meV per atom above another structure of this formula, one from Alexandria in space group Amm2."], "structure": {"cell": {"a": 7.19}, "sites": [["Ca", "4a", 0, 0, 0], ["La", "4b", 0.5, 0.5, 0.5], ["Pd", "8c", 0.25, 0.25, 0.25]], "relaxed_in": "r²SCAN", "starting_structure": "a calculated one from the Alexandria database"}, "values": {"mean_charges_e": {"Ca": 1.32, "La": 1.43, "Pd": -1.38}, "mean_basin_volumes_Å3": {"Ca": 13.8, "La": 22.1, "Pd": 28.5}}, "ground_state": {"method": "r²SCAN", "program": "our DFT code", "energy_above_hull_meV_per_atom": 47, "magnetic_order": "none"}, "run_times": {"this_property": ["Our DFT code, r²SCAN single point with Bader charges (4 atoms, 13×13×13 k-mesh): 15 s on 4 vCPUs (Intel Xeon)."]}}